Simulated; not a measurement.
{"formula": "ScRh4", "space_group": "I4/m", "property": "optical response and colour of a metal", "method": {"name": "r²SCAN", "program": "dft", "known_error": "In our tests on 21 metals, its reflectance near 633 nm missed the measured one by 4 percentage points in the median, but by 19 to 28 in copper, TiN and AuAl₂, and in an earlier test by 38 in VN."}, "notes": ["The spectrum is that of independent particles, without local fields or spin–orbit coupling. The free electrons' damping isn't calculated, but taken as 0.1 eV. The transitions between bands are smeared by 0.1 eV, and their lifetimes, which would smooth peaks and dips, are left out.", "A reflectance is a flat surface's at normal incidence, and the colour is that of its mirror reflection in daylight. They and ε are means over polarisations. The film is free-standing and has that mean ε, and the sunlight is AM1.5G. The sphere is far smaller than the wavelength, and a value for a range is a mean over photon energy.", "The lowest plasmon is taken as the first energy at which ε₁ rises through zero with an ε₂ under 2, or under 5 if that zero is sharp. The strongest peak of energy loss can lie far higher. Over 8 eV ε₁ often grazes zero, so the plasmon can be many eV wide, and another zero could have counted. Its energy hasn't been tested against measurement."], "structure": {"cell": {"a": 6.118, "c": 3.924}, "sites": [["Sc", "2a", 0, 0, 0], ["Rh", "8h", 0.1912, 0.4007, 0]], "relaxed_in": "r²SCAN", "starting_structure": "a calculated one from the Alexandria database"}, "values": {"unscreened_plasma_energy_of_free_electrons_eV": 3.99, "least_unscreened_plasma_energy_over_polarisations_eV": 3.62, "polarisation_of_plasmon_and_onset": "along c", "lowest_plasmon_eV": 9.81, "interband_onset_eV": null, "reflectance_percent": {"450 nm": 72, "550 nm": 69, "633 nm": 71, "650 nm": 71}, "permittivity_at_633_nm": {"ε1": -14, "ε2": 40}, "interband_ε2": {"0.5 eV": 102, "0.75 eV": 93, "1 eV": 63, "1.25 eV": 56, "1.5 eV": 65, "2 eV": 38, "3 eV": 17, "5 eV": 8.5}, "plasmonic_quality_−ε1/ε2_at_633_nm": 0.37, "colour_CIELAB": {"L*": 87, "a*": 1, "b*": -2, "C*": 2}, "sunlight_absorbed_by_an_opaque_piece_percent": 29, "daylight_through_a_10_nm_film_percent": 10, "width_of_hyperbolic_range_eV": 0.0, "absorption_of_a_small_sphere_in_water_um2_per_um3": {"400 to 700 nm": 7.8, "700 to 1350 nm": 2.3}, "mean_interband_ε2_from_800_to_2500_nm": 73}, "ground_state": {"method": "r²SCAN", "program": "dft", "energy_above_hull_meV_per_atom": 90, "magnetic_order": "none"}, "notes_on_the_results": {"notes": ["The free electrons' plasma energy is 3.99 eV (3.6 across c and 4.7 along c). The plasmon is given for light polarised along c, where the crystal conducts best. That polarisation's ε₁ first rises through zero at 1.07 eV, but with an ε₂ of 53 that is too damped to count as a plasmon. The lowest zero that is sharp, or has little loss, is the plasmon at 9.81 eV.", "For light polarised along c, the ε₂ of the transitions between bands is already over 1 at 0.3 eV, the lowest energy that is looked at, so no onset is given. A clear window, in which it stays under 1 just above the plasmon, is looked for only where the plasmon lies under 5 eV.", "At 633 nm, depending on the polarisation, it reflects 68% across c and 76% along c, a contrast of 8 points.", "The absorption of a small sphere of it in water has no strong, clear peak between 0.5 and 5 eV, but rises to 59 μm² per μm³ by 5 eV. The sphere's plasmon needs ε₁ near −3.5 and a small ε₂.", "From 0.36 eV to 0.89 eV, ε₁ is negative for one polarisation and positive for another, and that is the widest of several such stretches. But to count as hyperbolic it has to be larger in size than ε₂ in both, and no such range is 0.05 eV wide. Within that stretch it comes nearest at 0.68 eV, where ε is 29 + 99i across c and −28 + 105i along c."]}, "run_times": {"this_property": ["r²SCAN single point with independent-particle optics (5 atoms, 864 k-points, 432-point k-mesh for the optics, 90 bands, k·p interpolation between the k-points): 86 s on 4 vCPUs (Intel Xeon)."]}}